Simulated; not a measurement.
{"formula": "CoRuSb6", "space_group": "C2/m", "property": "Mössbauer parameters", "of": {"nucleus": "121Sb"}, "method": {"name": "r²SCAN", "program": "dft", "known_error": "In our tests its isomer shifts missed 16 measured ones by 0.5 mm/s on average, and its quadrupole couplings missed 83 measured ones of various elements, three of them Sb's, by 10% in the median."}, "notes": ["The parameters are for atoms at rest. Velocities are for the γ ray of 37.13 keV. The coupling is eQVzz, for the ground level's tabulated quadrupole moment Q of −543 mb (Stone, IAEA, INDC(NDS)-0833, 2021). A site's number counts its element's sites in the structure's order.", "The isomer shift is against InSb, from the density at the nucleus by a straight line that is fitted to the measured shifts of 16 sites. In our tests that line put InSb itself at +0.47 mm/s, and not at zero. How well it ranks similar crystals hasn't been tested.", "Spin–orbit coupling is left out, which can move the gradients at and beside Sb. In our tests it moved some heavy elements' by next to nothing, and Bi's in Bi₂Se₃ by over half.", "The remaining notes are on the crystal's structure and ground state.", "r²SCAN puts the magnetic metals Cr, Fe and Co too low in energy beside many of their compounds, so one that has been made can seem unstable, most of all where that element is among its competing phases."], "values": {"sites": {"Sb1": {"isomer_shift_mm_per_s": -0.57, "quadrupole_coupling_mm_per_s": 10.27, "Vzz_1e21_V_per_m2": -23.4, "asymmetry": 0.32, "Vzz_axis": "along b"}, "Sb2": {"isomer_shift_mm_per_s": -0.87, "quadrupole_coupling_mm_per_s": 7.13, "Vzz_1e21_V_per_m2": -16.3, "asymmetry": 0.73, "Vzz_axis": "along b"}, "Sb3": {"isomer_shift_mm_per_s": -0.64, "quadrupole_coupling_mm_per_s": 8.02, "Vzz_1e21_V_per_m2": -18.3, "asymmetry": 0.56, "Vzz_axis": "at 31° to its shortest bond (to Co)"}, "Sb4": {"isomer_shift_mm_per_s": -0.68, "quadrupole_coupling_mm_per_s": 8.51, "Vzz_1e21_V_per_m2": -19.4, "asymmetry": 0.5, "Vzz_axis": "at 32° to its shortest bond (to Co)"}}, "mean_isomer_shift_mm_per_s": -0.68}, "structure": {"cell": {"a": 12.966, "b": 9.181, "c": 9.189, "beta": 134.76}, "sites": [["Co", "4e", 0.25, 0.25, 0], ["Ru", "4f", 0.25, 0.25, 0.5], ["Sb", "4i", 0.1584, 0, 0.3136], ["Sb", "4i", 0.1686, 0, 0.0084], ["Sb", "8j", 0.0054, 0.3426, 0.843], ["Sb", "8j", 0.1571, 0.1635, 0.6625]], "relaxed_in": "r²SCAN", "starting_structure": "a calculated one from the Alexandria database"}, "ground_state": {"method": "r²SCAN", "program": "dft", "energy_above_hull_meV_per_atom": 39, "magnetic_order": "none"}, "notes_on_the_results": {"notes": ["By Löwdin's projections, Sb1's valence shell holds 1.67 s and 3.18 p electrons, of which the p orbital along the axis of Vzz holds 1.17 electrons, and the two across it 1.01 each on average; Sb3's valence shell holds 1.69 s and 3.25 p electrons, of which the p orbital along the axis of Vzz holds 1.18 electrons, and the two across it 1.04 each on average; Sb4's valence shell holds 1.69 s and 3.24 p electrons, of which the p orbital along the axis of Vzz holds 1.18 electrons, and the two across it 1.03 each on average. These counts move charge from anions to cations, so they compare only between sites with like neighbours, and to about 0.03 electron. In our tests an imbalance of under 0.2 electron followed the gradient poorly. In a few test crystals an s electron was worth about −19 mm/s of shift, and a p electron +1."]}, "run_times": {"this_property": ["r²SCAN single point with electric field gradients, 2 runs (16 atoms): 26 s (256 k-points) and 40 s (500 k-points) on 16 vCPUs (Intel Xeon).", "r²SCAN single point (16 atoms, 256 k-points): 46 s on 16 vCPUs (Intel Xeon).", "Together these used 30 vCPU-minutes."]}}